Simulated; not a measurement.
{"formula": "MgSiTeO6", "space_group": "P-31c", "property": "band gap", "method": {"name": "HSE06, without phonons or spin–orbit coupling, but for the values that name the coupling", "program": "dft"}, "notes": ["HSE06's band edges were sought on its k-mesh, at points where the ground state's bands lie at or near their edges, and where its own levels pointed to a narrower gap. So a place that symmetry doesn't fix is usually taken from those bands, and is only rough.", "The change that spin–orbit coupling makes to the gap is from HSE06 made self-consistent with it.", "Coordinates of k are in the reciprocal axes of the conventional cell."], "structure": {"cell": {"a": 4.851, "c": 9.052}, "sites": [["Mg", "2b", 0, 0, 0], ["Si", "2c", "1/3", "2/3", 0.25], ["Te", "2d", "2/3", "1/3", 0.25], ["O", "12i", 0.0199, 0.3707, 0.1381]], "relaxed_in": "r²SCAN", "starting_structure": "a calculated one from the Alexandria database"}, "values": {"band_gap_eV": 5.22, "gap_type": "indirect", "valence_top_at": "near k = (0.23, 0.11, 0.01)", "conduction_bottom_at": "Γ", "least_direct_gap_eV": 5.36, "least_direct_gap_at": "Γ", "band_gap_with_spin_orbit_eV": 5.22, "least_direct_gap_with_spin_orbit_eV": 5.36}, "ground_state": {"method": "r²SCAN", "program": "dft", "energy_above_hull_meV_per_atom": 49, "band_gap_eV": 4.03, "band_gap_with_spin_orbit_eV": 4.03, "magnetic_order": "none"}, "notes_on_the_results": {"on_the_method": {"known_error": "In our tests on crystals other than halides to which it gave 4 to 6 eV, HSE06 missed 14 measured band gaps by 0.4 eV on average, nearly always too narrow, and 28 edges of absorption by as much, either way."}}, "run_times": {"this_property": ["HSE06 single point with band energies (18 atoms, 32 k-points, bands at 2 k-points): 22 s on 16 vCPUs (AMD EPYC).", "HSE06+SOC single point with band energies (18 atoms, 32 k-points, bands at 2 k-points): 2.4 min on 16 vCPUs (AMD EPYC).", "Together these used 45 vCPU-minutes."]}}